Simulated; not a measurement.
{"series": "Ions by the loss of O from IrO2Iₙ, in the gas", "what_changes": "the number of I ligands, n", "about": "These values are gathered from the members' own records, and the series may have further members that aren't given here. A pair of members is compared in the methods that have both. The methods disagree on it if two put it in opposite orders, each by more than any stated margin, and it's otherwise too close to tell if one is within that margin. Signs are counted likewise. A percentage is null where the mean size is within the margin. Agreement between methods doesn't show that they're right.", "quantities": [{"quantity": "the threshold at 0 K of dissociative attachment, with the electron on what is lost, in eV", "methods_and_checks": ["A threshold is the least energy that an electron has to bring for the parts at rest, with no barrier or resonance calculated, and a negative one means that the step gives out energy. Single points in PySCF, in a triple-zeta basis with diffuse functions (quadruple zeta for CCSD(T)), on ωB97X-D3(BJ) structures, with a shared spin–orbit shift and, unless the value is vertical, zero-point energy. A member may never have been made. Each ion has the lowest form that any start reached. Other isomers weren't searched for, and may lie lower. Thresholds of attachment aren't checked against measurements."], "members": [{"member": "e⁻ + IrO2 → IrO + O⁻", "note": "The methods disagree on the spin of IrO: the doublet is lower in r²SCAN-D4, by up to 0.04 eV. The relaxed IrO is taken as the quartet in every method. ωB97M-V is 0.58 eV from CCSD(T) for this value, so the main value is unsure. Its own record has more doubts.", "ωB97M-V": 3.76, "PBE0-D3(BJ)": 3.91, "r²SCAN-D4": 4.29, "B2GP-PLYP-D3(BJ)": 4.4, "CCSD(T)": 4.34}, {"member": "e⁻ + IrO2I → IrOI + O⁻", "note": "The methods disagree on the spin of IrOI: the triplet is lower in PBE0-D3(BJ), by up to 0.02 eV. The relaxed IrOI is taken as the singlet in every method. ωB97M-V is 0.44 eV from CCSD(T) for this value, so the main value is unsure. Its own record has more doubts.", "ωB97M-V": 3.47, "PBE0-D3(BJ)": 3.73, "r²SCAN-D4": 4.05, "B2GP-PLYP-D3(BJ)": 4.26, "CCSD(T)": 3.91}, {"member": "e⁻ + IrO2I2 → IrOI2 + O⁻", "note": "In the reference determinant of B2GP-PLYP-D3(BJ), IrO2I2 is a mixture of spins (⟨S²⟩ is 1.01, against 0.75 for a pure doublet), which makes B2GP-PLYP-D3(BJ) less sure.", "ωB97M-V": 1.76, "PBE0-D3(BJ)": 2.01, "r²SCAN-D4": 2.38, "B2GP-PLYP-D3(BJ)": 2.02, "CCSD(T)": 2.07}], "agreement": {"margin": 0.05, "all methods": {"on_each_member's_sign": {"agree": 3, "disagree": 0}, "on_each_pair's_order": {"agree": 3, "disagree": 0}}, "PBE0-D3(BJ) against ωB97M-V": {"on_each_member's_sign": {"agree": 3, "disagree": 0}, "on_each_pair's_order": {"agree": 3, "disagree": 0}, "mean_difference": 0.22, "mean_absolute_difference_as_percent_of_the_mean_size": 7.3, "mean_absolute_difference_in_changes_between_members_as_percent_of_their_mean_size": 5.5}, "r²SCAN-D4 against ωB97M-V": {"on_each_member's_sign": {"agree": 3, "disagree": 0}, "on_each_pair's_order": {"agree": 3, "disagree": 0}, "mean_difference": 0.577, "mean_absolute_difference_as_percent_of_the_mean_size": 19.2, "mean_absolute_difference_in_changes_between_members_as_percent_of_their_mean_size": 4.5}, "B2GP-PLYP-D3(BJ) against ωB97M-V": {"on_each_member's_sign": {"agree": 3, "disagree": 0}, "on_each_pair's_order": {"agree": 3, "disagree": 0}, "mean_difference": 0.563, "mean_absolute_difference_as_percent_of_the_mean_size": 18.8, "mean_absolute_difference_in_changes_between_members_as_percent_of_their_mean_size": 26.5}, "CCSD(T) against ωB97M-V": {"on_each_member's_sign": {"agree": 3, "disagree": 0}, "on_each_pair's_order": {"agree": 3, "disagree": 0}, "mean_difference": 0.443, "mean_absolute_difference_as_percent_of_the_mean_size": 14.8, "mean_absolute_difference_in_changes_between_members_as_percent_of_their_mean_size": 13.5}}}, {"quantity": "the threshold at 0 K of dissociative ionisation, in eV", "methods_and_checks": ["A threshold is the least energy that an electron has to bring for the parts at rest, with no barrier or resonance calculated, and a negative one means that the step gives out energy. Single points in PySCF, in a triple-zeta basis with diffuse functions (quadruple zeta for CCSD(T)), on ωB97X-D3(BJ) structures, with a shared spin–orbit shift and, unless the value is vertical, zero-point energy. A member may never have been made. Each ion has the lowest form that any start reached. Other isomers weren't searched for, and may lie lower. The check that follows covers only the members that are marked as within it. On 16 measured thresholds of dissociative ionisation (of halomethanes, three hydrides and three carbonyls), ωB97M-V is off by a mean of 0.25 eV (2.1%), which passes the limit of 3% that was set beforehand, as do its trends."], "members": [{"member": "e⁻ + IrO2 → IrO⁺ + O + 2 e⁻", "note": "ωB97M-V is 0.40 eV from CCSD(T) for this value, so the main value is unsure. CCSD(T) is unsure, since its triples move it by 1.09 eV for this value. Its own record has more doubts.", "ωB97M-V": 14.59, "PBE0-D3(BJ)": 14.55, "r²SCAN-D4": 14.92, "B2GP-PLYP-D3(BJ)": 15.24, "CCSD(T)": 15.0}, {"member": "e⁻ + IrO2I → IrOI⁺ + O + 2 e⁻", "note": "CCSD(T) is unsure, since its triples move it by 0.75 eV for this value. The quartet of IrOI⁺ lies too close to its doublet to be sure of its spin. Its own record has more doubts.", "ωB97M-V": 14.3, "PBE0-D3(BJ)": 14.26, "r²SCAN-D4": 14.59, "B2GP-PLYP-D3(BJ)": 14.92, "CCSD(T)": 14.64}, {"member": "e⁻ + IrO2I2 → IrOI2⁺ + O + 2 e⁻", "note": "In the reference determinant of B2GP-PLYP-D3(BJ), IrO2I2 is a mixture of spins (⟨S²⟩ is 1.01, against 0.75 for a pure doublet), which makes B2GP-PLYP-D3(BJ) less sure. The triplet of IrOI2⁺ lies too close to its singlet to be sure of its spin.", "ωB97M-V": 12.3, "PBE0-D3(BJ)": 12.17, "r²SCAN-D4": 12.44, "B2GP-PLYP-D3(BJ)": 11.87, "CCSD(T)": 12.12}], "agreement": {"margin": 0.05, "all methods": {"on_each_member's_sign": {"agree": 3, "disagree": 0}, "on_each_pair's_order": {"agree": 3, "disagree": 0}}, "PBE0-D3(BJ) against ωB97M-V": {"on_each_member's_sign": {"agree": 3, "disagree": 0}, "on_each_pair's_order": {"agree": 3, "disagree": 0}, "mean_difference": -0.07, "mean_absolute_difference_as_percent_of_the_mean_size": 0.5, "mean_absolute_difference_in_changes_between_members_as_percent_of_their_mean_size": 3.9}, "r²SCAN-D4 against ωB97M-V": {"on_each_member's_sign": {"agree": 3, "disagree": 0}, "on_each_pair's_order": {"agree": 3, "disagree": 0}, "mean_difference": 0.253, "mean_absolute_difference_as_percent_of_the_mean_size": 1.8, "mean_absolute_difference_in_changes_between_members_as_percent_of_their_mean_size": 8.3}, "B2GP-PLYP-D3(BJ) against ωB97M-V": {"on_each_member's_sign": {"agree": 3, "disagree": 0}, "on_each_pair's_order": {"agree": 3, "disagree": 0}, "mean_difference": 0.28, "mean_absolute_difference_as_percent_of_the_mean_size": 4.1, "mean_absolute_difference_in_changes_between_members_as_percent_of_their_mean_size": 47.2}, "CCSD(T) against ωB97M-V": {"on_each_member's_sign": {"agree": 3, "disagree": 0}, "on_each_pair's_order": {"agree": 3, "disagree": 0}, "mean_difference": 0.19, "mean_absolute_difference_as_percent_of_the_mean_size": 2.3, "mean_absolute_difference_in_changes_between_members_as_percent_of_their_mean_size": 25.8}}}, {"quantity": "the threshold at 0 K of dissociative attachment, with the electron on what remains, in eV", "methods_and_checks": ["A threshold is the least energy that an electron has to bring for the parts at rest, with no barrier or resonance calculated, and a negative one means that the step gives out energy. Single points in PySCF, in a triple-zeta basis with diffuse functions (quadruple zeta for CCSD(T)), on ωB97X-D3(BJ) structures, with a shared spin–orbit shift and, unless the value is vertical, zero-point energy. A member may never have been made. Each ion has the lowest form that any start reached. Other isomers weren't searched for, and may lie lower. Thresholds of attachment aren't checked against measurements."], "members": [{"member": "e⁻ + IrO2 → IrO⁻ + O", "note": "CCSD(T) is unsure, since its triples move it by 0.69 eV for this value.", "ωB97M-V": 3.34, "PBE0-D3(BJ)": 3.31, "r²SCAN-D4": 3.56, "B2GP-PLYP-D3(BJ)": 3.76, "CCSD(T)": 3.54}, {"member": "e⁻ + IrO2I → IrOI⁻ + O", "note": "The methods disagree on the spin of IrOI⁻: the quartet is lower in ωB97M-V, by up to 0.02 eV. The relaxed IrOI⁻ is taken as the doublet in every method. ωB97M-V is 0.44 eV from CCSD(T) for this value, so the main value is unsure. Its own record has more doubts.", "ωB97M-V": 2.16, "PBE0-D3(BJ)": 2.4, "r²SCAN-D4": 2.9, "B2GP-PLYP-D3(BJ)": 3.02, "CCSD(T)": 2.61}, {"member": "e⁻ + IrO2I2 → IrOI2⁻ + O", "note": "ωB97M-V is 0.43 eV from CCSD(T) for this value, so the main value is unsure. CCSD(T) is unsure, since its triples move it by 0.87 eV for this value. Its own record has more doubts.", "ωB97M-V": 0.2, "PBE0-D3(BJ)": 0.55, "r²SCAN-D4": 1.16, "B2GP-PLYP-D3(BJ)": 0.69, "CCSD(T)": 0.63}], "agreement": {"margin": 0.05, "all methods": {"on_each_member's_sign": {"agree": 3, "disagree": 0}, "on_each_pair's_order": {"agree": 3, "disagree": 0}}, "PBE0-D3(BJ) against ωB97M-V": {"on_each_member's_sign": {"agree": 3, "disagree": 0}, "on_each_pair's_order": {"agree": 3, "disagree": 0}, "mean_difference": 0.187, "mean_absolute_difference_as_percent_of_the_mean_size": 10.9, "mean_absolute_difference_in_changes_between_members_as_percent_of_their_mean_size": 12.1}, "r²SCAN-D4 against ωB97M-V": {"on_each_member's_sign": {"agree": 3, "disagree": 0}, "on_each_pair's_order": {"agree": 3, "disagree": 0}, "mean_difference": 0.64, "mean_absolute_difference_as_percent_of_the_mean_size": 33.7, "mean_absolute_difference_in_changes_between_members_as_percent_of_their_mean_size": 23.6}, "B2GP-PLYP-D3(BJ) against ωB97M-V": {"on_each_member's_sign": {"agree": 3, "disagree": 0}, "on_each_pair's_order": {"agree": 3, "disagree": 0}, "mean_difference": 0.59, "mean_absolute_difference_as_percent_of_the_mean_size": 31.1, "mean_absolute_difference_in_changes_between_members_as_percent_of_their_mean_size": 14.0}, "CCSD(T) against ωB97M-V": {"on_each_member's_sign": {"agree": 3, "disagree": 0}, "on_each_pair's_order": {"agree": 3, "disagree": 0}, "mean_difference": 0.36, "mean_absolute_difference_as_percent_of_the_mean_size": 18.9, "mean_absolute_difference_in_changes_between_members_as_percent_of_their_mean_size": 8.0}}}]}